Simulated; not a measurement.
{"formula": "Mg2PuN3", "space_group": "Pnma", "property": "magnetic ground state among collinear orders", "method": {"name": "r²SCAN", "program": "dft", "known_error": "On compounds of Ce, Yb and the actinides in our tests, it told rightly whether a magnet has a net moment or is an antiferromagnet in 29 of 41, and gave moments to 30 of 43 that have no magnetic order."}, "notes": ["The moments are spins alone, and a site's is that within a sphere whose radius is about 0.4 of its atom's shortest bond.", "A label such as N1 counts that element's sites, in the structure's order.", "The values with spin–orbit coupling rest on a further run, with no atom moved and the spins started along c. All the others leave it out. A small change in an actinide's spin doesn't show that the coupling matters little.", "A partly filled 5f shell has several states in r²SCAN, and a calculation can end in one that is up to 0.1 eV per atom above the lowest, with another gap and another ranking of the magnetic orders.", "The moments on plutonium are the spins alone, without the orbital moment, which opposes the spin and is usually as large or larger. The real moments on plutonium, and their order, may be quite different, or they may vanish.", "r²SCAN puts the filled 5f levels of plutonium too high and the empty ones too low, so the real gap may be much wider than r²SCAN's."], "caution": "Some of these results are doubtful; see the notes after them.", "values": {"magnetic_order": "antiferromagnetic", "kind_of_order_is_decided_in_this_method": true, "net_moment_μB_per_formula_unit": 0.0, "site_moments_μB": {"Pu": [2.78, -2.78, 2.72, -2.72], "N1": [0.18, -0.18], "N2": [0.08, -0.08], "N3": [0.16, -0.16, 0.12, -0.12]}, "with_spin_orbit": {"sizes_of_spin_moments_μB": {"Pu": 2.57, "N": 0.11}}, "without_it_on_the_same_k_points": {"sizes_of_spin_moments_μB": {"Pu": 2.75, "N": {"from": 0.07, "to": 0.18}}}}, "structure": {"cell": {"a": 6.381, "b": 4.695, "c": 9.522}, "sites": [["Mg", "4c", 0.0989, 0.25, 0.2507], ["Mg", "4c", 0.1347, 0.25, 0.5765], ["Pu", "4c", 0.1435, 0.25, 0.9116], ["N", "4c", 0.3535, 0.25, 0.0684], ["N", "4c", 0.3594, 0.25, 0.4101], ["N", "4c", 0.4182, 0.25, 0.7428]], "relaxed_in": "r²SCAN", "starting_structure": "a calculated one from the Alexandria database"}, "ground_state": {"method": "r²SCAN", "program": "dft", "energy_above_hull_meV_per_atom": 0}, "notes_on_the_results": {"notes": ["By their coarse meshes of k-points, the list's energies can be several meV off.", "Spins are opposed in all of the Pu–Pu pairs at 3.42 Å and in half at 4.43 Å. The pairs that N bridges at over 140° are Pu–N–Pu at 4.43 Å (177°), half opposed; and Pu–N–Pu at 4.69 Å (179°), all parallel.", "This is the lowest state found from 13 collinear starts. The list's distances and energies, per Pu, are from rougher runs with fewer k-points, on the structure relaxed from parallel spins. With the two compared states relaxed and with the full k-points, this state lies 15.9 meV per Pu below parallel spins. The list leaves out further states, from −4.4 up."]}}